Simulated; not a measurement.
{"material": "amorphous Sb₁₄Ga₈Se₇₈", "family": "chalcogenide glasses", "design": {"Ge": 0, "As": 0, "Sb": 14, "Si": 0, "Ga": 8, "chalcogens": {"Se": 100}}, "nominal_atomic_percent": {"Sb": 14, "Ga": 8, "Se": 78.0}, "method": "One small cell of this glass, which a learned potential quenched from the melt. r²SCAN-D3 in the DFT code relaxed the atoms without spin, in a cell whose volume the potential had set, and HSE06 was run on the result. A gap lies between a cell's highest filled and lowest empty levels at Γ. The gap without tail states leaves about four orbitals per hundred atoms out of each band. The formation energy is from the elements' crystals, with no correction. The quench is many orders of magnitude faster than any real melt's, and the glass has no hydrogen or pores, so a deposited film may be denser or lighter. This composition may crystallise or unmix when it is really melted. In tests r²SCAN-D3 lowered the potential's resting cells by 20 to 75 meV/atom, so the potential's structures are approximate. No glass with Sb and without Ge was compared with measurements. In such selenides this potential has given Sb four Se at 2.72 Å, where measured Ge–Ga–Sb–Se glasses have three at 2.58 Å, so this network may be its artefact.", "check_against_measurements": "None of these values has been checked against measurements.", "atoms_in_the_cell": {"Ga": 6, "Sb": 12, "Se": 64}, "shows_crystalline_order": false, "formation_energy_ev_per_atom": -0.124, "relaxation": {"converged": true, "steps": 53, "energy_change_ev": -3.844, "largest_force_left_ev_per_angstrom": 0.051}, "structure_from_the_learned_potential": {"cubic_cell_side_angstrom": 13.489, "positions_angstrom": {"Ga": [[10.855, 5.053, 2.566], [7.537, 8.763, 5.941], [12.82, 8.303, 2.853], [9.15, 11.853, 5.369], [6.477, 7.695, 2.625], [7.903, 4.973, 4.8]], "Sb": [[7.663, 9.785, 12.403], [6.948, 13.306, 11.182], [4.108, 7.542, 12.566], [8.494, 2.898, 7.29], [12.756, 3.472, 0.385], [3.185, 5.931, 9.205], [11.244, 9.171, 6.212], [0.622, 1.785, 6.707], [8.819, 10.981, 9.013], [1.443, 11.601, 5.327], [1.383, 10.131, 11.672], [7.645, 6.012, 0.021]], "Se": [[1.573, 4.277, 1.39], [9.525, 5.162, 6.533], [6.901, 7.492, 11.383], [2.201, 0.105, 13.152], [12.534, 13.131, 11.271], [3.451, 12.978, 6.465], [8.718, 12.276, 1.814], [9.084, 0.068, 9.797], [3.148, 12.068, 11.656], [6.33, 10.872, 10.306], [2.036, 0.024, 8.268], [10.31, 12.977, 0.248], [11.806, 2.811, 2.658], [8.535, 4.412, 2.567], [9.07, 9.674, 4.305], [6.317, 6.844, 4.936], [13.348, 0.265, 4.818], [1.704, 7.932, 2.459], [2.897, 9.153, 5.617], [0.137, 1.568, 10.445], [10.43, 1.58, 6.09], [12.549, 10.328, 4.235], [8.666, 4.008, 10.729], [12.251, 13.041, 1.592], [2.194, 2.273, 2.427], [11.837, 1.632, 8.01], [11.685, 6.631, 4.155], [8.758, 8.342, 7.945], [3.282, 2.965, 4.426], [8.748, 2.599, 12.631], [11.541, 5.761, 0.374], [3.232, 8.869, 10.273], [4.937, 10.105, 0.469], [13.364, 6.715, 10.876], [5.783, 10.379, 6.234], [2.086, 1.993, 11.761], [10.893, 11.61, 7.112], [13.245, 11.304, 9.937], [6.745, 2.93, 5.426], [13.428, 9.006, 7.797], [4.39, 13.035, 3.555], [0.016, 4.242, 5.642], [3.828, 5.12, 11.548], [6.406, 2.764, 13.014], [5.341, 13.353, 1.391], [11.1, 6.634, 10.217], [5.651, 3.024, 9.45], [6.23, 2.009, 1.738], [2.187, 4.934, 5.155], [1.167, 7.725, 6.22], [8.547, 8.038, 1.419], [5.291, 6.046, 1.276], [7.156, 12.241, 6.733], [11.801, 9.244, 0.84], [1.58, 7.38, 0.187], [9.959, 9.898, 11.129], [0.723, 5.092, 9.407], [3.988, 3.709, 7.937], [5.324, 0.703, 9.341], [9.327, 0.068, 3.716], [10.933, 4.287, 10.218], [13.337, 11.041, 0.84], [5.276, 9.733, 2.752], [2.424, 11.94, 2.922]]}}, "structure_relaxed_by_dft": {"cubic_cell_side_angstrom": 13.489, "positions_angstrom": {"Ga": [[10.887, 4.96, 2.199], [7.301, 8.567, 6.084], [12.998, 8.413, 2.992], [9.224, 11.449, 5.791], [6.163, 7.67, 2.736], [7.665, 4.887, 4.851]], "Sb": [[7.691, 9.71, 12.803], [7.013, 0.07, 10.745], [4.239, 7.414, 12.701], [8.231, 2.854, 7.361], [12.618, 4.191, 12.995], [3.318, 6.026, 9.286], [11.721, 8.877, 6.491], [0.395, 2.183, 6.661], [8.635, 10.451, 9.221], [1.397, 12.224, 5.231], [2.157, 10.76, 12.025], [7.663, 5.723, 0.371]], "Se": [[0.965, 5.421, 0.935], [9.263, 5.138, 6.58], [6.761, 7.547, 11.685], [2.475, 0.854, 12.883], [12.843, 12.963, 11.528], [3.457, 0.005, 6.242], [8.78, 11.602, 2.176], [9.283, 13.042, 9.733], [3.789, 12.8, 11.657], [6.324, 11.022, 10.617], [1.863, 0.355, 7.921], [9.979, 12.862, 0.509], [12.285, 3.075, 1.858], [8.564, 4.341, 2.667], [9.026, 9.38, 4.649], [6.068, 6.744, 4.981], [0.178, 0.947, 4.479], [1.897, 8.242, 2.809], [2.665, 9.011, 4.929], [13.143, 1.493, 10.478], [10.273, 1.72, 5.824], [12.47, 10.26, 4.438], [8.413, 3.742, 11.044], [11.993, 12.8, 1.647], [3.024, 2.48, 2.207], [11.653, 1.278, 7.714], [11.689, 6.447, 3.968], [8.192, 8.044, 8.239], [3.086, 3.427, 4.426], [9.087, 2.325, 12.889], [10.767, 6.02, 0.033], [3.414, 9.004, 10.611], [4.805, 9.861, 0.404], [13.027, 6.449, 10.748], [5.609, 10.287, 6.295], [1.789, 2.445, 11.398], [10.847, 11.079, 7.623], [0.391, 11.326, 10.175], [6.552, 2.818, 5.433], [0.447, 9.18, 7.911], [3.812, 0.343, 2.741], [12.9, 4.811, 5.377], [4.261, 5.047, 11.491], [6.825, 2.254, 0.184], [6.65, 12.644, 2.052], [10.989, 6.182, 9.617], [5.569, 3.115, 9.309], [7.142, 1.44, 2.353], [1.683, 5.225, 4.616], [1.664, 7.665, 6.609], [8.317, 7.905, 1.646], [5.111, 5.904, 1.43], [7.174, 11.79, 7.155], [11.914, 8.91, 0.887], [1.586, 7.35, 13.255], [9.899, 9.492, 11.257], [0.899, 5.022, 9.391], [3.811, 3.85, 7.885], [5.863, 0.887, 8.492], [9.69, 13.331, 4.398], [10.377, 3.906, 9.766], [13.093, 10.923, 0.693], [5.001, 9.745, 2.721], [2.143, 12.179, 2.649]]}}, "run_times": ["a learned potential's quench at 0.5 K/ps in LAMMPS, 4 melts to a run, 4 runs (400 atoms): 4,687 to 5,397 s each on 4 vCPUs (AMD EPYC, Intel Xeon).", "a learned potential's quench of 6 small cells in LAMMPS (81 atoms): 235 s on 4 vCPUs (AMD EPYC).", "r²SCAN-D3 relaxation, 6 runs (81 to 82 atoms): 291 to 817 s each on 16 vCPUs (Intel Xeon).", "r²SCAN-D3 single point, 6 runs (81 to 82 atoms): 10 to 23 s each on 16 vCPUs (Intel Xeon).", "HSE06 single point, 6 runs (81 to 82 atoms): 53 to 77 s each on 16 vCPUs (Intel Xeon)."]}